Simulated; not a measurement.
{"series": "Kinks in the A step (close-packed, with a square microfacet) on Ni(111)", "what_changes": "the kinks' spacing", "about": "These values are gathered from the members' own records, and the series may have further members that aren't given here. A pair of members is compared in the methods that have both. The methods disagree on it if two put it in opposite orders, each by more than any stated margin, and it's otherwise too close to tell if one is within that margin. Signs are counted likewise. A percentage is null where the mean size is within the margin. Agreement between methods doesn't show that they're right.", "quantities": [{"quantity": "the kink's energy, in meV", "methods_and_checks": ["Single points in VASP on PBEsol's structures, each stretched to the method's own bulk lattice, at 0 K and with no reconstruction. The slabs are about 12.5 Å thick, with 0.3 eV of smearing. The method missed our check against ten measured kink energies: r²SCAN+rVV10 was within about 35% on Cu, Ag and Ni, up to 53% high on Pt, and far off on Pb. It was far off on TiN too, in a comparison that isn't like for like."], "members": [{"member": "6.1 Å", "r²SCAN+rVV10": 174.0, "PBEsol": 189.0, "RPBE": 151.0, "LDA": 200.0}, {"member": "8.6 Å", "r²SCAN+rVV10": 175.0, "PBEsol": 188.0, "RPBE": 149.0, "LDA": 200.0}], "agreement": {"margin": 15.0, "all methods": {"on_each_member's_sign": {"agree": 2, "disagree": 0}, "on_each_pair's_order": {"agree": 0, "disagree": 0, "too_close_to_tell": 1}}, "PBEsol against r²SCAN+rVV10": {"on_each_member's_sign": {"agree": 2, "disagree": 0}, "on_each_pair's_order": {"agree": 0, "disagree": 0, "too_close_to_tell": 1}, "mean_difference": 14.0, "mean_absolute_difference_as_percent_of_the_mean_size": 8.0, "mean_absolute_difference_in_changes_between_members_as_percent_of_their_mean_size": null}, "RPBE against r²SCAN+rVV10": {"on_each_member's_sign": {"agree": 2, "disagree": 0}, "on_each_pair's_order": {"agree": 0, "disagree": 0, "too_close_to_tell": 1}, "mean_difference": -24.5, "mean_absolute_difference_as_percent_of_the_mean_size": 14.0, "mean_absolute_difference_in_changes_between_members_as_percent_of_their_mean_size": null}, "LDA against r²SCAN+rVV10": {"on_each_member's_sign": {"agree": 2, "disagree": 0}, "on_each_pair's_order": {"agree": 0, "disagree": 0, "too_close_to_tell": 1}, "mean_difference": 25.5, "mean_absolute_difference_as_percent_of_the_mean_size": 14.6, "mean_absolute_difference_in_changes_between_members_as_percent_of_their_mean_size": null}}}]}